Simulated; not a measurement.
{"material": "amorphous Si₁O₁.₄₅N₀.₃₆ on Si₃Ge", "family": "amorphous insulators on silicon, germanium and other cubic channels", "design": {"channel": "Si3Ge", "host": "Si", "guest": "Si", "share": 0.2, "nitrogen": 0.2}, "what": "one periodic stack of amorphous Si₁O₁.₄₅N₀.₃₆ and Si₃Ge(001), with two interfaces", "formula": "Ge24N20O82Si112", "method": "A stack is periodic, with two abrupt interfaces on Si₃Ge(001), and has no native oxide, interlayer, hydrogen or fixed charge. The insulator has just enough extra anions to take the electrons of the faces' cut bonds. The channel is an unstrained, ordered cell of eight atoms, and not a random alloy. The insulator was melted and quenched between the faces by the learned potential PET-MAD, with every mass set to 25 u, under restraints that keep the channel whole, its back bonds free of anions, the anions apart and the film unpolarised. Then r²SCAN relaxed it for up to about eight steps at one k-point, with the channel's inner planes held, and lined up the two sides by the potentials at their atoms. The insulator's edges are medians over 6 cells of the glass alone, which PET-MAD quenched and r²SCAN relaxed. They are from PBE0 with 1/ε∞ of exact exchange, in one snapshot of PET-MAD's zero-point and 300 K vibrations. The channel's edges are HSE06's at r²SCAN's lattice, with the valence edge raised as spin–orbit coupling raises r²SCAN's. The code is our DFT code, but for the channel's lattice and spin–orbit shift and the glass's ε∞, which are VASP's.", "check_against_measurements": {"summary": "This method failed its check, against internal photoemission from one group on 12 channels and photoemission from seven groups on silicon. Between channels, a change in the insulator's conduction edge over the channel's valence edge was 0.68 eV off (root mean square), where 0.5 was allowed and predicting no change gives 0.70. A change of insulator was 0.69 eV off for electrons, against 0.64, and 0.87 for holes, against 0.92. Without silica, both were about twice as far off as predicting no change. Against internal photoemission, the conduction edges of insulators other than silica lay 0.5 eV too low on silicon, on average, and 0.5 eV too high on germanium. Barriers for holes were 0.7 eV too high on average, and Al₂O₃'s and HfO₂'s on silicon 0.9 to 2.3 eV too high. Nine of the alloy channels weren't compared, SiGe among them. The channel's gap, which the barrier for electrons subtracts, is unchecked, as are the density, the permittivity and the bonds.", "properties": {}}, "caveats": ["The potential feels no long-range field, and it sets where the ions near the interface end up, and so the interface's dipole. Melting eight pairs again in r²SCAN moved their mean barriers by up to 0.7 eV, and the standard errors leave that out.", "A stack has a gap if r²SCAN gives it over 0.3 eV at its one k-point. The others are averaged in, and the mean is unsound if they are the majority.", "By our own rule, a cell is partly crystallised if its cations' strongest Bragg peak is over half a perfect crystal's. Glassy ones have 0.15 to 0.4 of it, and some lie between.", "The hybrid's gaps of these glasses can miss those of real films by about 2 eV either way. Silica's is 9.9 eV against a measured 8.9 (Afanas'ev and Stesmans, 2000)."], "against_photoemission": "This very pair wasn't compared. In the check's SiO₂ on Si, the insulator's conduction edge over the channel's valence edge is 0.11 eV below the median of 3 series of measurements (whose values span 0.2 eV), and the barrier for holes is 1.13 eV above the median of 5 series of measurements (whose values span 0.5 eV). Nitrogen moves the valence edge, and this design may miss by another amount.", "this_stack": {"electron_barrier_ev": 3.071, "hole_barrier_ev": 3.41, "r2scan_gap_at_one_k_point_ev": 0.736}, "mean_of_all_stacks": {"electron_barrier_ev": 3.09, "hole_barrier_ev": 3.392, "percent_with_a_gap": 80.0}, "partly_crystallised": false, "strongest_bragg_peak_of_the_cations": 0.263, "mean_atom_of_the_channel_faces": {"bonds_to_insulator_anions": 1.938, "bonds_to_insulator_cations": 0.062, "bonds_along_the_face": 0.125, "share_with_under_four_bonds": 0.062}, "largest_force_left_ev_angstrom": 0.875, "quench_ps": 13.8, "structure_from_learned_potential": {"lattice_angstrom": [[10.99, 0.0, 0.0], [0.0, 10.99, 0.0], [0.0, 0.0, 32.102]], "sites_fractional": [["Si", 0.9896, 0.9901, 0.4239], ["Si", 0.2639, 0.2569, 0.4214], ["Si", 0.9648, 0.4572, 0.4312], ["Si", 0.2536, 0.7738, 0.4353], ["Si", 0.4481, 0.9905, 0.4292], ["Si", 0.7616, 0.254, 0.4229], ["Si", 0.4739, 0.465, 0.4287], ["Si", 0.774, 0.7738, 0.4361], ["Ge", 0.1134, 0.3712, 0.3862], ["Si", 0.3647, 0.1183, 0.3781], ["Ge", 0.1228, 0.8664, 0.3853], ["Si", 0.3661, 0.6213, 0.392], ["Ge", 0.6165, 0.368, 0.3846], ["Si", 0.8745, 0.121, 0.3819], ["Ge", 0.6157, 0.8756, 0.3945], ["Si", 0.8736, 0.6232, 0.3924], ["Si", 0.9988, 0.2452, 0.3409], ["Ge", 0.2404, 0.9921, 0.3391], ["Si", 0.994, 0.742, 0.3442], ["Ge", 0.2465, 0.5023, 0.344], ["Si", 0.4969, 0.2447, 0.3405], ["Ge", 0.7418, 0.9936, 0.3434], ["Si", 0.4964, 0.7443, 0.347], ["Ge", 0.748, 0.502, 0.3445], ["Si", 0.1236, 0.1264, 0.2996], ["Si", 0.3764, 0.3736, 0.2996], ["Si", 0.1236, 0.6264, 0.2996], ["Si", 0.3764, 0.8736, 0.2996], ["Si", 0.6236, 0.1264, 0.2996], ["Si", 0.8764, 0.3736, 0.2996], ["Si", 0.6236, 0.6264, 0.2996], ["Si", 0.8764, 0.8736, 0.2996], ["Si", 0.9986, 0.0014, 0.2577], ["Si", 0.2514, 0.2486, 0.2577], ["Si", 0.9986, 0.5014, 0.2577], ["Si", 0.2514, 0.7486, 0.2577], ["Si", 0.4986, 0.0014, 0.2577], ["Si", 0.7514, 0.2486, 0.2577], ["Si", 0.4986, 0.5014, 0.2577], ["Si", 0.7514, 0.7486, 0.2577], ["Ge", 0.1236, 0.3736, 0.2149], ["Si", 0.3764, 0.1264, 0.2149], ["Ge", 0.1236, 0.8736, 0.2149], ["Si", 0.3764, 0.6264, 0.2149], ["Ge", 0.6236, 0.3736, 0.2149], ["Si", 0.8764, 0.1264, 0.2149], ["Ge", 0.6236, 0.8736, 0.2149], ["Si", 0.8764, 0.6264, 0.2149], ["Si", 0.9986, 0.2486, 0.1712], ["Ge", 0.2514, 0.0014, 0.1712], ["Si", 0.9986, 0.7486, 0.1712], ["Ge", 0.2514, 0.5014, 0.1712], ["Si", 0.4986, 0.2486, 0.1712], ["Ge", 0.7514, 0.0014, 0.1712], ["Si", 0.4986, 0.7486, 0.1712], ["Ge", 0.7514, 0.5014, 0.1712], ["Si", 0.1236, 0.1264, 0.1284], ["Si", 0.3764, 0.3736, 0.1284], ["Si", 0.1236, 0.6264, 0.1284], ["Si", 0.3764, 0.8736, 0.1284], ["Si", 0.6236, 0.1264, 0.1284], ["Si", 0.8764, 0.3736, 0.1284], ["Si", 0.6236, 0.6264, 0.1284], ["Si", 0.8764, 0.8736, 0.1284], ["Si", 0.0012, 0.0005, 0.0847], ["Si", 0.2518, 0.2524, 0.0861], ["Si", 0.0031, 0.497, 0.0879], ["Si", 0.2529, 0.7566, 0.088], ["Si", 0.4976, 0.0025, 0.0861], ["Si", 0.7575, 0.2498, 0.0851], ["Si", 0.5019, 0.5033, 0.0847], ["Si", 0.7504, 0.7556, 0.0873], ["Ge", 0.1129, 0.3627, 0.042], ["Si", 0.3882, 0.139, 0.0434], ["Ge", 0.1379, 0.8806, 0.0423], ["Si", 0.3924, 0.6539, 0.046], ["Ge", 0.6337, 0.3756, 0.0416], ["Si", 0.895, 0.1399, 0.0405], ["Ge", 0.6242, 0.8799, 0.0431], ["Si", 0.8941, 0.6421, 0.0502], ["Si", 0.0658, 0.1555, 0.9873], ["Ge", 0.2472, 0.0354, 0.0003], ["Si", 0.0348, 0.7314, 0.0016], ["Ge", 0.2369, 0.5322, 0.0166], ["Si", 0.5284, 0.2368, 0.9967], ["Ge", 0.737, 0.0293, 0.0036], ["Si", 0.5452, 0.7357, 0.9934], ["Ge", 0.7655, 0.5264, 0.0075], ["O", 0.6259, 0.1336, 0.9833], ["O", 0.6382, 0.4231, 0.8652], ["O", 0.512, 0.1822, 0.5994], ["Si", 0.3517, 0.2638, 0.7629], ["Si", 0.0091, 0.9718, 0.7262], ["N", 0.3889, 0.3378, 0.4421], ["Si", 0.72, 0.2943, 0.8836], ["Si", 0.1905, 0.6142, 0.6492], ["N", 0.4837, 0.5658, 0.7106], ["Si", 0.896, 0.7743, 0.5839], ["O", 0.2786, 0.1135, 0.5809], ["Si", 0.7412, 0.1362, 0.5119], ["O", 0.6904, 0.4557, 0.6776], ["O", 0.1028, 0.5723, 0.5352], ["Si", 0.6224, 0.4507, 0.8119], ["Si", 0.7161, 0.6734, 0.5308], ["N", 0.7591, 0.7695, 0.4905], ["O", 0.8227, 0.2599, 0.8497], ["Si", 0.3024, 0.7985, 0.5932], ["N", 0.9519, 0.4113, 0.5652], ["O", 0.1942, 0.3574, 0.5306], ["O", 0.4066, 0.079, 0.8788], ["N", 0.6109, 0.9388, 0.8794], ["Si", 0.3213, 0.9733, 0.8999], ["N", 0.9104, 0.0668, 0.6972], ["O", 0.0248, 0.0885, 0.8377], ["N", 0.4818, 0.2276, 0.7452], ["O", 0.0218, 0.4513, 0.9185], ["Si", 0.0057, 0.11, 0.5098], ["Si", 0.3428, 0.5265, 0.7965], ["Si", 0.8708, 0.5485, 0.8188], ["O", 0.1013, 0.2539, 0.9525], ["O", 0.9464, 0.8678, 0.6199], ["O", 0.6382, 0.6249, 0.9982], ["Si", 0.0322, 0.1522, 0.793], ["Si", 0.9225, 0.7982, 0.7979], ["O", 0.9041, 0.4226, 0.7952], ["O", 0.4536, 0.8209, 0.5928], ["O", 0.3555, 0.8811, 0.4463], ["N", 0.7177, 0.5716, 0.8079], ["O", 0.6961, 0.1323, 0.7425], ["O", 0.9471, 0.933, 0.8948], ["Si", 0.3987, 0.4266, 0.9443], ["O", 0.3743, 0.509, 0.5399], ["Si", 0.4534, 0.6978, 0.7469], ["Si", 0.6627, 0.717, 0.8177], ["O", 0.7324, 0.4166, 0.6022], ["N", 0.5849, 0.6922, 0.8654], ["O", 0.314, 0.1613, 0.6553], ["N", 0.3369, 0.6618, 0.7762], ["N", 0.5346, 0.5395, 0.4691], ["O", 0.9194, 0.4735, 0.6489], ["O", 0.8503, 0.3654, 0.4368], ["Si", 0.8276, 0.2993, 0.8011], ["O", 0.3373, 0.3383, 0.597], ["O", 0.0424, 0.1037, 0.6219], ["O", 0.6148, 0.0798, 0.5317], ["Si", 0.9909, 0.5079, 0.6058], ["Si", 0.8696, 0.4854, 0.9186], ["O", 0.2378, 0.5788, 0.6948], ["Si", 0.7947, 0.3975, 0.6475], ["Si", 0.0562, 0.4134, 0.5231], ["Si", 0.8747, 0.8772, 0.5028], ["O", 0.7846, 0.8073, 0.8165], ["O", 0.5366, 0.7763, 0.9457], ["Si", 0.609, 0.5826, 0.6785], ["O", 0.3835, 0.8413, 0.8914], ["Si", 0.3486, 0.4905, 0.7084], ["O", 0.0892, 0.046, 0.5449], ["N", 0.9762, 0.7991, 0.5345], ["O", 0.0052, 0.0399, 0.9632], ["O", 0.4677, 0.2981, 0.9553], ["O", 0.9417, 0.6422, 0.5963], ["Si", 0.3302, 0.3692, 0.5479], ["Si", 0.2019, 0.327, 0.8295], ["O", 0.7871, 0.9516, 0.9583], ["O", 0.3065, 0.9964, 0.9501], ["N", 0.7174, 0.2713, 0.5409], ["O", 0.3232, 0.4244, 0.7554], ["N", 0.6781, 0.3238, 0.7892], ["N", 0.7384, 0.7629, 0.5762], ["Si", 0.5679, 0.2086, 0.5526], ["O", 0.8827, 0.5138, 0.9704], ["Si", 0.1502, 0.0451, 0.5905], ["Si", 0.9256, 0.9298, 0.9439], ["O", 0.1324, 0.5065, 0.6208], ["O", 0.4805, 0.8069, 0.7105], ["Si", 0.3994, 0.2173, 0.478], ["O", 0.8963, 0.1899, 0.7771], ["Si", 0.5322, 0.8204, 0.8946], ["O", 0.6919, 0.6907, 0.6991], ["O", 0.5774, 0.638, 0.6313], ["O", 0.9727, 0.7986, 0.962], ["Si", 0.7719, 0.0446, 0.716], ["Si", 0.0785, 0.8547, 0.6446], ["Si", 0.4851, 0.5664, 0.5149], ["O", 0.7668, 0.5323, 0.5296], ["O", 0.2436, 0.2111, 0.7336], ["N", 0.4404, 0.2697, 0.5259], ["O", 0.4877, 0.5144, 0.9176], ["O", 0.2558, 0.1818, 0.4673], ["O", 0.7232, 0.1727, 0.4631], ["O", 0.2406, 0.7673, 0.5481], ["O", 0.0236, 0.4666, 0.4764], ["O", 0.4796, 0.4789, 0.8106], ["O", 0.3217, 0.255, 0.8125], ["Si", 0.1192, 0.713, 0.5234], ["Si", 0.1298, 0.3569, 0.9177], ["O", 0.7071, 0.9191, 0.7094], ["O", 0.2975, 0.6796, 0.6231], ["Si", 0.3662, 0.1975, 0.6097], ["O", 0.101, 0.2806, 0.7962], ["O", 0.093, 0.9224, 0.6894], ["O", 0.2657, 0.4133, 0.9242], ["O", 0.8889, 0.5353, 0.8681], ["Si", 0.5546, 0.0717, 0.8659], ["N", 0.8606, 0.033, 0.5157], ["O", 0.4753, 0.0939, 0.4652], ["O", 0.0817, 0.0533, 0.7594], ["O", 0.8949, 0.8819, 0.4484], ["O", 0.0497, 0.0517, 0.4648], ["O", 0.087, 0.7144, 0.6576], ["O", 0.1489, 0.2882, 0.8736], ["O", 0.1377, 0.6336, 0.9875], ["O", 0.8484, 0.256, 0.6542], ["O", 0.9967, 0.2543, 0.5093], ["O", 0.3178, 0.374, 0.6793], ["Si", 0.2372, 0.2508, 0.6858], ["O", 0.6211, 0.1909, 0.8897], ["O", 0.928, 0.8722, 0.7522], ["O", 0.5764, 0.1083, 0.8159], ["O", 0.1629, 0.7379, 0.4744], ["O", 0.9497, 0.6539, 0.7955], ["N", 0.5639, 0.6626, 0.5432], ["O", 0.7319, 0.5683, 0.9204], ["Si", 0.0511, 0.9603, 0.8604], ["Si", 0.5766, 0.7298, 0.5916], ["Si", 0.6107, 0.5602, 0.894], ["O", 0.2384, 0.4716, 0.8276], ["Si", 0.6258, 0.8027, 0.724], ["O", 0.7973, 0.3486, 0.9213], ["O", 0.03, 0.856, 0.8256], ["O", 0.1853, 0.9665, 0.8797], ["N", 0.1937, 0.9058, 0.6121], ["Si", 0.7945, 0.4039, 0.5561], ["N", 0.5848, 0.7564, 0.7733], ["Si", 0.9734, 0.1742, 0.6609], ["O", 0.3728, 0.4866, 0.9891], ["O", 0.0889, 0.2543, 0.6778], ["Si", 0.5946, 0.195, 0.7752]]}, "structure_after_r2scan": {"lattice_angstrom": [[10.99, 0.0, 0.0], [0.0, 10.99, 0.0], [0.0, 0.0, 32.102]], "sites_fractional": [["Si", 0.9862, 0.9868, 0.4238], ["Si", 0.2621, 0.2566, 0.4198], ["Si", 0.9614, 0.4551, 0.4301], ["Si", 0.2514, 0.7718, 0.4342], ["Si", 0.4454, 0.9882, 0.4274], ["Si", 0.7597, 0.252, 0.4221], ["Si", 0.4708, 0.4639, 0.4278], ["Si", 0.77, 0.7702, 0.4351], ["Ge", 0.1101, 0.3702, 0.3856], ["Si", 0.3618, 0.1174, 0.377], ["Ge", 0.1204, 0.8653, 0.3851], ["Si", 0.3639, 0.6199, 0.3916], ["Ge", 0.6145, 0.3671, 0.3845], ["Si", 0.8738, 0.1198, 0.3818], ["Ge", 0.6136, 0.8748, 0.3941], ["Si", 0.8719, 0.6214, 0.392], ["Si", 0.9972, 0.2436, 0.3403], ["Ge", 0.2387, 0.9901, 0.3383], ["Si", 0.9923, 0.7406, 0.3435], ["Ge", 0.2451, 0.501, 0.3434], ["Si", 0.4959, 0.2437, 0.34], ["Ge", 0.7409, 0.9926, 0.343], ["Si", 0.4943, 0.7437, 0.3464], ["Ge", 0.7475, 0.4997, 0.3439], ["Si", 0.1236, 0.1264, 0.2996], ["Si", 0.3764, 0.3736, 0.2996], ["Si", 0.1236, 0.6264, 0.2996], ["Si", 0.3764, 0.8736, 0.2996], ["Si", 0.6236, 0.1264, 0.2996], ["Si", 0.8764, 0.3736, 0.2996], ["Si", 0.6236, 0.6264, 0.2996], ["Si", 0.8764, 0.8736, 0.2996], ["Si", 0.9986, 0.0014, 0.2577], ["Si", 0.2514, 0.2486, 0.2577], ["Si", 0.9986, 0.5014, 0.2577], ["Si", 0.2514, 0.7486, 0.2577], ["Si", 0.4986, 0.0014, 0.2577], ["Si", 0.7514, 0.2486, 0.2577], ["Si", 0.4986, 0.5014, 0.2577], ["Si", 0.7514, 0.7486, 0.2577], ["Ge", 0.1236, 0.3736, 0.2149], ["Si", 0.3764, 0.1264, 0.2149], ["Ge", 0.1236, 0.8736, 0.2149], ["Si", 0.3764, 0.6264, 0.2149], ["Ge", 0.6236, 0.3736, 0.2149], ["Si", 0.8764, 0.1264, 0.2149], ["Ge", 0.6236, 0.8736, 0.2149], ["Si", 0.8764, 0.6264, 0.2149], ["Si", 0.9986, 0.2486, 0.1712], ["Ge", 0.2514, 0.0014, 0.1712], ["Si", 0.9986, 0.7486, 0.1712], ["Ge", 0.2514, 0.5014, 0.1712], ["Si", 0.4986, 0.2486, 0.1712], ["Ge", 0.7514, 0.0014, 0.1712], ["Si", 0.4986, 0.7486, 0.1712], ["Ge", 0.7514, 0.5014, 0.1712], ["Si", 0.1236, 0.1264, 0.1284], ["Si", 0.3764, 0.3736, 0.1284], ["Si", 0.1236, 0.6264, 0.1284], ["Si", 0.3764, 0.8736, 0.1284], ["Si", 0.6236, 0.1264, 0.1284], ["Si", 0.8764, 0.3736, 0.1284], ["Si", 0.6236, 0.6264, 0.1284], ["Si", 0.8764, 0.8736, 0.1284], ["Si", 0.0024, 0.999, 0.0853], ["Si", 0.2501, 0.2511, 0.0861], ["Si", 0.001, 0.499, 0.0889], ["Si", 0.2553, 0.7463, 0.0843], ["Si", 0.4978, 0.0024, 0.0864], ["Si", 0.7591, 0.2498, 0.0858], ["Si", 0.506, 0.4987, 0.0848], ["Si", 0.7493, 0.7573, 0.0876], ["Ge", 0.0923, 0.3459, 0.0426], ["Si", 0.3843, 0.1351, 0.044], ["Ge", 0.1364, 0.8773, 0.0423], ["Si", 0.4117, 0.6342, 0.0352], ["Ge", 0.6409, 0.3775, 0.0418], ["Si", 0.9014, 0.1438, 0.0415], ["Ge", 0.6305, 0.888, 0.0425], ["Si", 0.8911, 0.6421, 0.0512], ["Si", 0.0658, 0.1437, 0.9852], ["Ge", 0.2452, 0.0287, 0.0011], ["Si", 0.0226, 0.736, 0.0028], ["Ge", 0.1939, 0.5227, 0.0171], ["Si", 0.5229, 0.243, 0.0012], ["Ge", 0.7352, 0.0431, 0.0024], ["Si", 0.5607, 0.7436, 0.9922], ["Ge", 0.7727, 0.5274, 0.006], ["O", 0.6185, 0.1431, 0.9832], ["O", 0.6277, 0.4171, 0.8649], ["O", 0.5046, 0.1705, 0.5982], ["Si", 0.3592, 0.2494, 0.762], ["Si", 0.0044, 0.9733, 0.7272], ["N", 0.3902, 0.333, 0.4401], ["Si", 0.7068, 0.2881, 0.8852], ["Si", 0.1822, 0.6036, 0.6491], ["N", 0.4754, 0.5554, 0.7081], ["Si", 0.8903, 0.7678, 0.5834], ["O", 0.2702, 0.1016, 0.5806], ["Si", 0.7352, 0.131, 0.5106], ["O", 0.6834, 0.4464, 0.6762], ["O", 0.0986, 0.568, 0.5338], ["Si", 0.6195, 0.4425, 0.811], ["Si", 0.7096, 0.6678, 0.53], ["N", 0.7557, 0.7622, 0.4894], ["O", 0.8058, 0.2451, 0.851], ["Si", 0.2945, 0.7912, 0.5943], ["N", 0.9456, 0.4072, 0.5633], ["O", 0.1892, 0.3527, 0.5297], ["O", 0.3928, 0.0721, 0.8816], ["N", 0.6019, 0.9377, 0.8801], ["Si", 0.3115, 0.9613, 0.901], ["N", 0.9026, 0.0621, 0.6994], ["O", 0.0226, 0.0855, 0.8404], ["N", 0.4897, 0.2097, 0.7444], ["O", 0.0113, 0.4351, 0.9116], ["Si", 0.9992, 0.1036, 0.5098], ["Si", 0.3409, 0.5159, 0.7945], ["Si", 0.8628, 0.5502, 0.8195], ["O", 0.095, 0.251, 0.9531], ["O", 0.9386, 0.8585, 0.6207], ["O", 0.6489, 0.6286, 0.9959], ["Si", 0.0335, 0.1485, 0.7955], ["Si", 0.9039, 0.8001, 0.7979], ["O", 0.9022, 0.4185, 0.8016], ["O", 0.4461, 0.8135, 0.5933], ["O", 0.3537, 0.8792, 0.4448], ["N", 0.7107, 0.5659, 0.8071], ["O", 0.7033, 0.0912, 0.7571], ["O", 0.9357, 0.9214, 0.8938], ["Si", 0.3884, 0.4478, 0.9503], ["O", 0.3745, 0.4985, 0.5411], ["Si", 0.4444, 0.6868, 0.7441], ["Si", 0.6498, 0.7096, 0.8162], ["O", 0.7275, 0.409, 0.6012], ["N", 0.5753, 0.6873, 0.8642], ["O", 0.3082, 0.1475, 0.6548], ["N", 0.328, 0.6488, 0.7729], ["N", 0.5288, 0.5372, 0.4687], ["O", 0.9121, 0.467, 0.6477], ["O", 0.8461, 0.3646, 0.4366], ["Si", 0.8248, 0.294, 0.8037], ["O", 0.3292, 0.3256, 0.5966], ["O", 0.0342, 0.0944, 0.623], ["O", 0.6092, 0.0724, 0.5301], ["Si", 0.9838, 0.501, 0.6048], ["Si", 0.8613, 0.483, 0.9166], ["O", 0.2288, 0.5619, 0.6941], ["Si", 0.7887, 0.3891, 0.6466], ["Si", 0.0522, 0.4105, 0.5222], ["Si", 0.8692, 0.8715, 0.5024], ["O", 0.7677, 0.8048, 0.8163], ["O", 0.5376, 0.774, 0.9445], ["Si", 0.6015, 0.5724, 0.6766], ["O", 0.3766, 0.8316, 0.8916], ["Si", 0.3425, 0.4767, 0.7071], ["O", 0.0791, 0.0391, 0.5458], ["N", 0.9709, 0.7935, 0.534], ["O", 0.0025, 0.0352, 0.9593], ["O", 0.4483, 0.321, 0.9657], ["O", 0.9369, 0.6356, 0.5949], ["Si", 0.3247, 0.3599, 0.5477], ["Si", 0.2151, 0.3174, 0.8315], ["O", 0.7774, 0.9639, 0.9566], ["O", 0.2966, 0.98, 0.9513], ["N", 0.7103, 0.2643, 0.54], ["O", 0.3245, 0.4099, 0.7543], ["N", 0.6781, 0.317, 0.788], ["N", 0.7327, 0.7576, 0.5752], ["Si", 0.5615, 0.1994, 0.5518], ["O", 0.8858, 0.5167, 0.967], ["Si", 0.1405, 0.0357, 0.5913], ["Si", 0.9134, 0.9287, 0.9428], ["O", 0.1254, 0.4984, 0.6194], ["O", 0.4687, 0.7954, 0.7077], ["Si", 0.3976, 0.2138, 0.4764], ["O", 0.9017, 0.1924, 0.7789], ["Si", 0.5265, 0.8175, 0.8938], ["O", 0.6822, 0.6819, 0.6971], ["O", 0.5714, 0.6273, 0.6294], ["O", 0.9539, 0.7998, 0.964], ["Si", 0.7763, 0.0149, 0.725], ["Si", 0.0694, 0.8442, 0.6459], ["Si", 0.4794, 0.5612, 0.5145], ["O", 0.7575, 0.5255, 0.5287], ["O", 0.2479, 0.1961, 0.7341], ["N", 0.4344, 0.2614, 0.5251], ["O", 0.4743, 0.518, 0.9182], ["O", 0.2534, 0.1809, 0.4652], ["O", 0.7183, 0.1702, 0.4619], ["O", 0.2354, 0.7609, 0.5486], ["O", 0.0234, 0.4602, 0.475], ["O", 0.4782, 0.4733, 0.8083], ["O", 0.3309, 0.2454, 0.8119], ["Si", 0.115, 0.7092, 0.5229], ["Si", 0.1276, 0.3555, 0.9193], ["O", 0.6916, 0.9114, 0.7063], ["O", 0.2892, 0.6715, 0.6236], ["Si", 0.3588, 0.1848, 0.6092], ["O", 0.1075, 0.273, 0.8008], ["O", 0.0826, 0.9103, 0.6915], ["O", 0.2477, 0.4305, 0.937], ["O", 0.8787, 0.5525, 0.8693], ["Si", 0.5419, 0.0701, 0.8697], ["N", 0.8539, 0.0276, 0.5142], ["O", 0.4721, 0.0895, 0.4639], ["O", 0.0799, 0.0475, 0.7616], ["O", 0.8904, 0.8774, 0.4474], ["O", 0.0467, 0.0428, 0.4655], ["O", 0.0791, 0.7036, 0.6583], ["O", 0.1812, 0.286, 0.8786], ["O", 0.1238, 0.6366, 0.9864], ["O", 0.8439, 0.249, 0.6531], ["O", 0.9906, 0.2478, 0.5082], ["O", 0.3132, 0.3588, 0.6787], ["Si", 0.2336, 0.2358, 0.6865], ["O", 0.605, 0.19, 0.895], ["O", 0.899, 0.8896, 0.753], ["O", 0.5609, 0.115, 0.8212], ["O", 0.1625, 0.7356, 0.474], ["O", 0.9348, 0.6565, 0.7933], ["N", 0.5573, 0.6595, 0.5423], ["O", 0.7184, 0.5592, 0.921], ["Si", 0.0423, 0.9525, 0.8607], ["Si", 0.57, 0.7236, 0.5909], ["Si", 0.5998, 0.5567, 0.8934], ["O", 0.2432, 0.4629, 0.8277], ["Si", 0.6135, 0.7937, 0.7214], ["O", 0.7897, 0.3465, 0.9208], ["O", 0.016, 0.8563, 0.8234], ["O", 0.1759, 0.95, 0.8803], ["N", 0.1837, 0.8964, 0.6131], ["Si", 0.788, 0.3973, 0.555], ["N", 0.5742, 0.7463, 0.7709], ["Si", 0.9657, 0.1656, 0.6621], ["O", 0.36, 0.539, 0.9938], ["O", 0.0848, 0.2398, 0.6798], ["Si", 0.5961, 0.1816, 0.7781]]}, "definitions": "The barrier for holes is the channel's valence edge less the insulator's, and that for electrons is the insulator's conduction edge less the channel's. By our own rule, the glass's valence edge passes over one filled level for every 20 anions, which in oxides usually puts it 0.2 to 0.7 eV under the highest, and with nitrogen can put it further. Its conduction edge passes over up to as many empty levels that are spread over fewer than ten atoms.", "run_times": ["r²SCAN and HSE06 on the channel's crystal in our DFT code (8 atoms): 120 s on 16 vCPUs (Intel Xeon).", "melt, quench and vibrations of the glass with PET-MAD, 6 runs (121 atoms): 1,526 to 1,768 s each on 4 vCPUs (Intel Xeon).", "r²SCAN relaxation of the glass in our DFT code, 6 runs (121 atoms): 119 to 493 s each on 16 vCPUs (AMD EPYC, Intel Xeon).", "levels of the glass in our DFT code, once with HSE06 and twice with dielectric-dependent PBE0, 6 runs (121 atoms): 172 to 542 s each on 16 vCPUs (AMD EPYC, Intel Xeon).", "melt and quench of the insulator on the channel with PET-MAD, 10 runs (238 atoms): 683 to 1,544 s each on 16 vCPUs (AMD EPYC, Intel Xeon).", "r²SCAN relaxation of the stack in our DFT code, 10 runs (238 atoms): 141 to 377 s each on 16 vCPUs (AMD EPYC, Intel Xeon)."]}